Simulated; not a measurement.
{"formula": "Ca2AgSn2", "space_group": "P4/mbm", "property": "relaxed structure and formation energy", "method": {"name": "r²SCAN", "program": "dft", "known_error": "On alloys and other crystals with few anions or none in our tests, it missed measured formation enthalpies by 0.05 eV per atom and volumes by 1.5% on average. Its competing phases and elements may have used any of our builds. Put on one zero, their energies agreed within 0.13 meV per atom in nine of ten, but about one magnetic run in fifty ended in another state."}, "notes": ["A learned potential took the relaxation's first steps, and DFT finished it. No distortion of lower symmetry was looked for, except any that an order of spins or orbitals brings, so the crystal may be unstable against one.", "The values with spin–orbit coupling rest on a further run, with no atom moved. All the others leave it out.", "The hull is built from a list of measured and predicted phases of these elements, in the same method. Most of those were relaxed by a learned potential and then loosely by DFT, which in a few left the potential's cell as it was.", "In our tests the cohesive energies of 22 transition metals missed by 0.4 eV per atom on average, and a compound carries its elements' errors in proportion.", "The states at the Fermi level are averaged over about 0.1 eV.", "The formation energy is relative to fcc Ca, fcc Ag and grey Sn.", "r²SCAN puts grey tin, the reference for Sn, about 0.1 eV per atom too far below white tin, the metal (against the real difference in Mehl et al., arXiv:2010.07168). So a metal's formation energy can be about 0.1 eV too high for each Sn atom, as our fit to measured intermetallics also finds, with a wide scatter. That changes its energy above the hull only where elemental Sn is a competing phase."], "structure": {"cell": {"a": 7.509, "c": 4.835}, "sites": [["Ca", "4g", 0.1645, 0.6645, 0], ["Ag", "2b", 0, 0, 0.5], ["Sn", "4h", 0.3588, 0.8588, 0.5]], "relaxed_in": "r²SCAN", "before_relaxation": {"source": "a calculated one from the Alexandria database", "space_group": "P4/mbm", "cell": {"a": 7.546, "c": 4.845}, "sites": [["Ca", "4g", 0.165, 0.665, 0], ["Ag", "2b", 0, 0, 0.5], ["Sn", "4h", 0.359, 0.859, 0.5]]}}, "values": {"formation_energy_eV_per_atom": -0.544, "energy_above_hull_meV_per_atom": 95, "cohesive_energy_eV_per_atom": 3.26, "band_gap_eV": 0.0, "states_at_fermi_level_per_eV_per_atom": 0.33, "unenhanced_sommerfeld_coefficient_mJ_per_K2_per_mol_of_atoms": 0.78, "density_g_per_cm3": 5.18, "volume_Å3_per_atom": 27.26, "magnetic_order": "none", "formation_energy_with_spin_orbit_eV_per_atom": -0.546, "band_gap_with_spin_orbit_eV": 0.0, "states_at_fermi_level_with_spin_orbit_per_eV_per_atom": 0.34, "dimensions_of_bonding": 3, "is_polar": false, "nearest_neighbours_Å": {"Ag–Sn": 2.9, "Ca–Sn": 3.18}, "neighbours": {"Ca": "6 Sn (2 at 3.18 and 4 at 3.34 Å), 5 Ca (1 at 3.49 and 4 at 3.97 Å) and 4 Ag at 3.70 Å", "Ag": "4 Sn at 2.90 Å and 8 Ca at 3.70 Å", "Sn": "2 Ag at 2.90 Å, 1 Sn at 3.00 Å and 6 Ca (2 at 3.18 and 4 at 3.34 Å)"}, "lowest_mixture_of_other_formulas": [{"formula": "Ca3AgSn3", "space_group": "C2/m", "share_of_atoms": 0.7, "formation_energy_eV_per_atom": -0.672, "structure_is_from": "Alexandria"}, {"formula": "CaAgSn", "space_group": "P-6m2", "share_of_atoms": 0.3, "formation_energy_eV_per_atom": -0.564, "structure_is_by_analogy": true}], "energy_above_that_mixture_meV_per_atom": 95}, "notes_on_the_results": {"notes": ["Another structure of this formula, one from Alexandria in space group C2/m, lies 85 meV per atom below the crystal. That structure has a formation energy of −0.630 eV per atom and 27.0 Å³ per atom, and is listed with 10 atoms in its primitive cell. On its own mesh of k-points, that structure's gap is zero in r²SCAN.", "No moments survive from a start with parallel spins."]}, "run_times": {"relaxation_and_ground_state": ["The learned potential PET-MAD, first guess at the structure, which DFT may not use (10 atoms): 9 s on 4 vCPUs (AMD EPYC).", "r²SCAN single point, 4 runs (10 atoms): from 15 s (128 k-points, light settings) to 30 s (320 k-points) on 4 vCPUs (Intel Xeon), summing to 92 s.", "r²SCAN relaxation (10 atoms, 144 k-points, 5 steps): 11 s on 16 vCPUs (Intel Xeon).", "r²SCAN single point with band energies (10 atoms, 160 k-points, bands at 108 k-points): 11 s on 16 vCPUs (Intel Xeon).", "r²SCAN single point with density of states (10 atoms, 64 k-points, 512-point k-mesh for the density of states): 44 s on 4 vCPUs (Intel Xeon).", "r²SCAN+SOC single point with density of states (10 atoms, 64 k-points, 512-point k-mesh for the density of states): 36 s on 16 vCPUs (Intel Xeon).", "Together these used 25 vCPU-minutes."]}}